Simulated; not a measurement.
{"formula": "CaTeO3", "space_group": "P2_1", "property": "elastic stiffness", "method": {"name": "r²SCAN, from the stresses under strains of about 1% with the atoms relaxed, at 0 K", "program": "dft", "known_error": "In our tests of r²SCAN on semiconductors and insulators without moments, the bulk modulus was typically 6% from the measured one (167 crystals), and the shear modulus 4%, mostly too high (57)."}, "notes": ["The constants are the independent ones, in Voigt's notation, with x along a and y in the plane of a and b.", "The first three moduli are a polycrystal's, as Hill's means of Reuss's and Voigt's bounds, and they give the sound speeds and the Debye temperature. The hydrostatic bulk modulus is a single crystal's, in the limit of zero pressure. The minimum conductivity is Cahill's estimate of what vibrations alone would carry in the same solid fully disordered, at high temperature, and isn't the crystal's.", "An elastically stable crystal can still have unstable vibrations.", "The values leave out spin–orbit coupling.", "The remaining notes are on the crystal's structure and ground state.", "A real form can lie above another if it is made at high pressure or temperature. DFT can also misrank two forms, as r²SCAN puts rutile above anatase, and hcp Co above bcc.", "The gap in r²SCAN is typically 20 to 30% too narrow, by our tests."], "caution": "Some of these results are doubtful; see the notes after them.", "structure": {"cell": {"a": 8.517, "b": 5.684, "c": 11.34, "beta": 110.09}, "sites": [["Ca", "2a", 0.0021, 0, 0.132], ["Ca", "2a", 0.0216, 0.9279, 0.6171], ["Ca", "2a", 0.297, 0.9829, 0.9474], ["Te", "2a", 0.2542, 0.4926, 0.1704], ["Te", "2a", 0.3069, 0.9059, 0.4728], ["Te", "2a", 0.3304, 0.4217, 0.7529], ["O", "2a", 0.0749, 0.395, 0.217], ["O", "2a", 0.1527, 0.2334, 0.7575], ["O", "2a", 0.1531, 0.726, 0.0513], ["O", "2a", 0.1719, 0.1454, 0.4952], ["O", "2a", 0.1821, 0.6733, 0.5157], ["O", "2a", 0.2061, 0.2572, 0.0474], ["O", "2a", 0.2372, 0.6952, 0.7944], ["O", "2a", 0.2397, 0.8764, 0.2997], ["O", "2a", 0.4701, 0.3127, 0.9104]], "relaxed_in": "r²SCAN", "starting_structure": "a calculated one from the Materials Project"}, "values": {"bulk_modulus_GPa": 29.5, "shear_modulus_GPa": 20.2, "young_modulus_GPa": 49.3, "poisson_ratio": 0.22, "elastically_stable": true, "elastic_constants_GPa": {"C11": 29.8, "C12": 15.4, "C13": 15.5, "C22": 97.3, "C23": 17.5, "C33": 81.4, "C44": 22.7, "C55": 18.6, "C66": 16.2, "C15": -4.0, "C25": 5.4, "C35": -9.9, "C46": -2.1}, "density_g_per_cm3": 4.17, "hydrostatic_bulk_modulus_GPa": 25.0, "bulk_modulus_bounds_GPa": [25.0, 33.9], "shear_modulus_bounds_GPa": [18.2, 22.2], "universal_anisotropy_index": 1.5, "bulk_over_shear_modulus": 1.46, "young_moduli_along_x_y_z_GPa": [24.7, 83.9, 68.1], "linear_compressibilities_along_x_y_z_per_TPa": [29.1, 3.93, 6.98], "longitudinal_sound_speed_km_per_s": 3.68, "transverse_sound_speed_km_per_s": 2.2, "mean_sound_speed_km_per_s": 2.43, "debye_temperature_K": 281, "minimum_lattice_thermal_conductivity_W_per_m_K": 0.67}, "ground_state": {"method": "r²SCAN", "program": "dft", "energy_above_hull_meV_per_atom": 16, "magnetic_order": "none"}, "notes_on_the_results": {"notes": ["The crystal is so anisotropic that its polycrystal's bulk modulus, and what follows from that, is only a rough guide.", "The remaining notes are on the crystal's structure and ground state.", "The crystal lies 16 meV per atom above another structure of this formula, in space group P4_3."]}, "run_times": {"this_property": ["r²SCAN relaxation in a fixed cell for the elastic constants, 8 runs (30 atoms, 36 k-points): from 1.9 min to 7.0 min (both of those: 7 steps) on 4 vCPUs, summing to 34 min.", "r²SCAN relaxation in a fixed cell for the elastic constants (30 atoms, 36 k-points, 3 steps): 25 s on 16 vCPUs (AMD EPYC).", "Together these used 2.4 vCPU-hours."]}}